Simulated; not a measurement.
{"formula": "BaRh2Si", "space_group": "Pmmn", "property": "plasma frequency and Fermi velocity", "method": {"name": "r²SCAN", "program": "The DFT code and BoltzTraP2 26.3.1", "known_error": "In our tests on 28 metals, its plasma frequencies missed the measured ones by 13% in the median and were mostly too high, most of all in the magnets Fe and FeSn, at 1.7 and 2.6 times the measured."}, "notes": ["BoltzTraP2 interpolated the bands from 528 irreducible k-points. The sums over the Fermi surface are at 300 K, without spin–orbit coupling. The plasma frequency is Drude's, unscreened. All electrons are taken to have one mean free path λ, which isn't calculated. Correlations that make electrons heavier are left out."], "values": {"plasma_frequency_eV": 3.23, "rms_fermi_velocity_1e5_m_per_s": 5.08, "resistivity_times_mean_free_path_1e-16_ohm_m2": 24.9, "lowest_plasma_frequency_eV": 2.03, "highest_plasma_frequency_eV": 3.7, "resistivity_times_mean_free_path_along_best_axis_1e-16_ohm_m2": 18.7, "resistivity_times_mean_free_path_along_worst_axis_1e-16_ohm_m2": 57.8}, "structure": {"origin_choice": 2, "cell": {"a": 4.043, "b": 6.167, "c": 6.741}, "sites": [["Ba", "2a", 0.25, 0.25, 0.1258], ["Rh", "4e", 0.25, 0.0323, 0.637], ["Si", "2b", 0.25, 0.75, 0.3853]], "relaxed_in": "r²SCAN", "starting_structure": "a calculated one from the Alexandria database"}, "ground_state": {"method": "r²SCAN", "program": "dft", "energy_above_hull_meV_per_atom": 57, "magnetic_order": "none"}, "notes_on_the_results": {"notes": ["The plasma frequency is 3.70 eV along a, 3.66 along b and 2.03 along c, with a root mean square of 3.23. On their own k-mesh, these sums have 0.33 states per eV and atom at the Fermi level.", "The resistivity times λ is 18.7 × 10⁻¹⁶ Ω m² along b, 20.1 along a and 57.8 along c, with a harmonic mean of 24.9."]}, "run_times": {"this_property": ["r²SCAN single point with band energies (8 atoms, 280 k-points, bands at 90 k-points): 17 s on 4 vCPUs (AMD EPYC).", "r²SCAN single point with band energies, 4 runs (8 atoms, 280 k-points): from 9 s (bands at 216 k-points) to 12 s (bands at 320 k-points) on 16 vCPUs (AMD EPYC), summing to 42 s.", "BoltzTraP2, band interpolation and Boltzmann transport, 3 runs (8 atoms, 6 bands): from 4 s (90 irreducible k-points) to 4 s (528 irreducible k-points) on 4 vCPUs (AMD EPYC), summing to 12 s.", "Together these used 13 vCPU-minutes."]}}